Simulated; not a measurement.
{"formula": "SrZnSbI", "space_group": "R-3m", "property": "refractive index and optical absorption", "method": {"name": "r²SCAN+rVV10 by independent particles, moved to HSE06's gap, without excitons, local fields, phonons or spin–orbit coupling", "program": "dft", "known_error": "In our tests on 54 crystals with direct gaps over 1.2 eV, it missed the refractive index measured below the gap by 3% on average, while Abbe numbers were about a quarter too high, and absorption near the edge was often only half the measured."}, "notes": ["The remaining notes are on the crystal's structure and ground state.", "With spin–orbit coupling a gap in r²SCAN+rVV10 is usually too narrow, so it needn't be nearer the real one than the gap without."], "caution": "Some of these results are doubtful; see the notes after them.", "values": {"refractive_index_at_long_wavelengths": 2.79, "electronic_permittivity": 7.78, "refractive_index_at_589_nm": 3.04, "refractive_index_at_589_nm_by_polarisation": {"across c": 3.11, "along c": 2.9}, "birefringence_at_long_wavelengths": 0.259, "birefringence_at_589_nm": 0.207, "abbe_number": null, "onset_of_direct_absorption_at_1_per_μm_eV": 1.4, "onset_above_band_gap_eV": 0.79, "onset_of_direct_absorption_at_10_per_μm_eV": 2.49, "direct_absorption_at_589_nm_per_μm": 4.5, "efficiency_of_an_ideal_solar_cell_0.5_μm_thick_by_direct_absorption_percent": 10.7}, "structure": {"cell": {"a": 4.534, "c": 44.695}, "sites": [["Sr", "6c", 0, 0, 0.0857], ["Zn", "6c", 0, 0, 0.3104], ["Sb", "6c", 0, 0, 0.3725], ["I", "6c", 0, 0, 0.2049]], "relaxed_in": "r²SCAN+rVV10", "starting_structure": "a calculated one from the Alexandria database"}, "ground_state": {"method": "r²SCAN+rVV10", "program": "dft", "energy_above_hull_meV_per_atom": 17, "magnetic_order": "none"}, "notes_on_the_results": {"notes": ["Every transition is moved up by 0.39 eV, which makes the least direct gap 0.61 eV, as in HSE06. That is also its band gap.", "The transition across r²SCAN+rVV10's least direct gap, at Γ, is forbidden or nearly so: its Kane energy 2|p|²/m is under 0.01 eV. The first transition at that point whose mean Kane energy is 1 eV or more lies 0.81 eV higher.", "Direct absorption that is under 1 per μm, but can still matter in a thick piece, begins at the least direct gap of 0.61 eV.", "Some polarisation reaches 1 per μm at 1.39 eV, and at 2.50 eV all of them do, a spread of 1.11 eV. By axis, it is first reached at 1.39 eV across c and 2.50 eV along c.", "Up to 8 eV, the mean ε₂, smoothed by 0.1 eV, has peaks of 1.9 at 1.6 eV and 16 at 3.5 eV.", "Light of 589 nm lies above the direct gap, so the index there is the real part of a complex one, which we haven't tested and which can change fast with the wavelength. The mean index rises by 0.2980 from 656 to 486 nm, for an Abbe number of 6.8, which doesn't count, since the crystal absorbs at or near those wavelengths.", "Sunlight (AM1.5G) offers 61.9 mA/cm² above the band gap of 0.61 eV, of which a film 500 nm thick on a mirror, with no reflection at its front, absorbs 35.6. With only the radiative loss of a perfect absorber with that gap, a film's efficiency would be 10.7%. That is as uncertain as the absorption near the edge.", "The shift exceeds the gap that it corrects, so the strength of the absorption near the edge is uncertain. Local fields would lower the index and the absorption most for light polarised perpendicular to its layers. In our tests on four layered semiconductors, that index less the one within the layers was 0.2 to 0.6 too high, so a large birefringence may be half the real one, and a small one many times too small or of the wrong sign. If p, d or f levels of Sb and I form a band edge, spin–orbit coupling mixes them, which can brighten a weak or forbidden transition, though not one that parity forbids, and can shrink the spread between polarisations.", "Spin–orbit coupling, which is left out, narrows the least direct gap by 0.23 eV, and may move the onsets by as much. The absorption at 589 nm could then be much stronger. A solar cell's efficiency could be far from this one.", "Spin–orbit coupling may invert these bands, which would make this spectrum's edge false.", "The onsets share the error of HSE06's gap. In our tests on 27 semiconductors to which it gave under 1 eV, HSE06 missed the measured gap by 0.2 eV on average.", "The remaining notes are on the crystal's structure and ground state.", "In r²SCAN+rVV10, a gap as narrow as this crystal's is often half the real one, or less."]}, "run_times": {"this_property": ["HSE06 single point with band energies, 4 runs (8 atoms, 100 k-points): from 26 s (bands at 6 k-points) to 64 s (bands at 3 k-points) on 16 vCPUs, summing to 3.0 min.", "r²SCAN+rVV10 single point with independent-particle optics (8 atoms, 128 k-points, 111 bands, k·p interpolation between the k-points): 1.9 min on 4 vCPUs (Intel Xeon).", "r²SCAN+rVV10 single point with independent-particle optics (8 atoms, 128 k-points, 1 k-point for the optics, 22 empty bands): 38 s on 4 vCPUs (Intel Xeon).", "Together these used 58 vCPU-minutes."]}}